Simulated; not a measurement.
{"material": "amorphous Si₆₈B₂₇Zr₅ oxynitride with 59% N", "nominal_atomic_percent": {"B": 11.06, "N": 34.82, "O": 24.2, "Si": 27.87, "Zr": 2.05}, "how_its_cells_were_made": "The learned potential PET-MAD-S 1.6 cooled 6 melts of about 101 atoms (starting temperature 3800 to 4400 K) at 100 to 120 K/ps, with its pressure corrected to DFT's, to 45% of their starting temperature, and then to 300 K in a few ps. VASP, in r²SCAN+rVV10 without spin, then relaxed each glass's atoms and volume at 0 K. Springs kept the hot anions from pairing. So fast a quench leaves more disorder than a real glass has, and the composition may really crystallise or unmix.", "caution": "Some of these results are doubtful; see the notes after them.", "cell": "Number 1 of 6. One cell's values scatter about the glass's.", "atoms_in_the_cell": {"B": 11, "N": 35, "O": 24, "Si": 28, "Zr": 2}, "structure": {"method": "A learned potential's quench, last relaxed in r²SCAN+rVV10 by our DFT code.", "cubic_cell_side_angstrom": 10.301, "positions_angstrom": {"B": [[2.58, 9.18, 0.31], [10.05, 0.86, 1.89], [10.06, 2.2, 10.09], [7.01, 7.89, 9.66], [0.55, 4.37, 3.47], [5.96, 4.69, 8.66], [3.9, 2.98, 1.63], [1.91, 6.09, 9.28], [3.93, 5.06, 1.97], [5.93, 1.65, 1.5], [6.11, 5.63, 0.43]], "N": [[7.64, 0.85, 4.06], [8.64, 4.07, 6.7], [5.81, 0.37, 2.19], [3.6, 9.43, 5.51], [7.85, 1.71, 6.87], [2.61, 6.06, 8.22], [4.73, 2.2, 0.76], [3.36, 5.22, 3.31], [0.24, 1.62, 7.76], [9.75, 2.02, 2.76], [3.19, 4.13, 1.06], [1.42, 3.43, 4.16], [3.98, 9.58, 0.39], [1.04, 2.95, 10.04], [2.05, 8.3, 1.42], [5.03, 8.17, 2.74], [6.69, 4.6, 9.91], [7.18, 2.43, 1.61], [9.67, 5.02, 4.03], [0.23, 10.02, 2.63], [1.21, 5.92, 0.15], [1.38, 8.33, 4.2], [7.49, 6.57, 3.03], [9.41, 9.77, 5.8], [5.59, 1.18, 8.85], [9.97, 0.88, 0.47], [8.85, 2.86, 9.49], [8.1, 6.61, 5.85], [3.29, 4.43, 5.94], [6.6, 7.01, 0.41], [4.79, 3.95, 8.58], [3.19, 2.26, 8.15], [5.21, 5.57, 1.58], [5.72, 2.87, 6.47], [3.15, 10.27, 2.98]], "O": [[9.97, 8.26, 0.18], [8.55, 4.67, 1.42], [9.63, 2.07, 5.28], [3.99, 2.83, 2.97], [7.46, 3.38, 4.28], [9.59, 9.66, 8.49], [5.88, 7.9, 6.71], [3.63, 2.05, 5.11], [1.19, 3.98, 7.48], [7.06, 8.72, 4.47], [1.69, 9.71, 9.72], [7.74, 7.45, 8.58], [5.87, 0.12, 6.36], [10.0, 6.92, 2.28], [6.52, 9.17, 9.64], [2.74, 7.03, 5.96], [0.67, 4.51, 2.12], [4.27, 9.23, 8.14], [1.38, 9.24, 6.98], [1.5, 0.83, 4.74], [5.59, 6.33, 4.77], [0.51, 5.92, 6.22], [6.29, 5.51, 7.62], [8.14, 9.17, 2.3]], "Si": [[1.55, 2.66, 8.34], [6.18, 1.41, 7.27], [0.06, 10.18, 7.18], [8.03, 2.28, 3.13], [2.11, 8.52, 5.74], [0.52, 2.02, 4.19], [6.08, 7.03, 2.03], [6.98, 9.84, 3.18], [4.46, 9.64, 2.05], [7.05, 6.88, 7.24], [4.13, 3.43, 7.05], [8.89, 5.7, 2.62], [7.8, 3.6, 0.4], [1.75, 9.29, 2.83], [9.12, 2.7, 7.76], [4.88, 9.18, 6.65], [8.55, 0.85, 5.49], [3.15, 3.63, 4.28], [3.14, 0.61, 4.6], [2.0, 5.35, 6.8], [9.37, 5.36, 5.75], [4.49, 2.45, 9.37], [7.29, 3.27, 5.92], [0.04, 9.72, 9.91], [7.01, 7.05, 4.59], [5.08, 9.88, 9.39], [0.67, 7.31, 1.01], [1.53, 4.27, 0.76]], "Zr": [[3.81, 6.9, 4.19], [9.5, 8.73, 3.84]]}}, "density": {"method": "The volume that VASP's r²SCAN+rVV10 gave after the learned potential's quench.", "known_error": "It was 4% from the measured density (root mean square) in 45 oxide glasses and dense films.", "g_per_cm3": 2.98}, "thermal_conductivity": {"method": "Calculated by the harmonic theory of Allen and Feldman, in r²SCAN+rVV10 without spin, by our plane-wave PAW DFT code. That relaxed the cell's atoms again at its volume, to 0.003 eV/Å, and found its force constants by perturbation theory, at 500 eV and Γ. They were interpolated to 4×4×4 wavevectors, with the long-ranged forces of the Born charges. A mode's diffusivity sums its couplings to the others by the heat flux, and we gave that sum's delta function a Gaussian's standard deviation of 1.8 meV, which is four spacings of the lower half of the modes. The modes have Bose–Einstein statistics, and the structure is frozen at every temperature. Anharmonicity, the long free paths of sound waves, any electrons' heat and a film's interfaces are left out.", "known_error": "It usually reads low, and it failed its check on films. For about 55 bulk oxide glasses at room temperature, it gave a median 0.8 of the measured value, and 0.65 to 1.1 for eight in ten. About a quarter of those were measured as diffusivities, which we multiplied by our own heat capacities. For 19 oxide and nitride films the median was 0.8 too, but that range was 0.5 to 1.6, and it predicted the changes between one laboratory's films no better than assuming none. In–Zn and In–Ga–Zn oxides read 0.45 to 0.75, and no oxide of Hf or Zr could be checked. Other temperatures are nearly unchecked, and the cold values can be much lower still, as Si₃N₄'s was at 100 K.", "at_300_k_w_per_m_k": 1.14, "along_x_y_and_z_at_300_k_w_per_m_k": [1.1, 1.02, 1.29], "by_temperature_w_per_m_k": {"100 K": 0.429, "150 K": 0.678, "200 K": 0.874, "250 K": 1.02, "300 K": 1.14, "400 K": 1.3, "500 K": 1.39, "600 K": 1.46}}, "dielectric_response": {"method": "Perturbation theory in r²SCAN+rVV10 by our DFT code, on a shifted 2×2×2 mesh, with the ions' part from the harmonic modes at Γ. One soft mode can dominate that part in a cell.", "known_error": "These weren't themselves checked against measurements. In 356 oxide cells both constants were a median 2% above those of a method in VASP, whose static constant erred by about 25% against measured oxides. That one was 1.6 to 1.8 times too high for five of nine films with much La or Zr, and only 0.4 to 0.6 of the four highest measured constants, those of Nb₂O₅, SrTa₂O₆, LaLuO₃ and a bismuth borate.", "electronic_dielectric_constant": 3.61, "static_dielectric_constant": 8.35, "mean_born_charges_e": {"B": 2.12, "N": -2.27, "O": -1.95, "Si": 3.36, "Zr": 4.5}}, "notes_on_the_results": {"caution": ["In this cell, as last relaxed in r²SCAN+rVV10 by our DFT code, boron has only two neighbours within 2 Å at 1 of 11 sites. The learned potential's fast quench often leaves such atoms, which a real glass needn't have. In r²SCAN+rVV10, cells with them typically have a harmonic mode at 1,800 to 2,100 cm⁻¹, which cells without them lack."]}, "run_times": ["r²SCAN+rVV10 relaxation, perturbation theory with a field and Allen–Feldman sums in our DFT code (100 atoms): 360 s on 16 vCPUs (AMD EPYC)."]}